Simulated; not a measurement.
{"defect": "Si in place of Hf", "place": "3.2 Å from the electrode's outer plane at interface 1, in the amorphous HfO₂", "stack": "amorphous HfO₂ between W(110) electrodes with 6.2 more O per nm²", "series": ["Si in place of the oxide's cation, in a stack of amorphous HfO₂ between W(110) electrodes with 6.2 more O per nm², by its depth", "Impurities in place of the oxide's cation at interface 1, in a stack of amorphous HfO₂ between W(110) electrodes with 6.2 more O per nm², by the element", "Si in place of the oxide's cation at the interface, for amorphous HfO₂ between electrodes, by the electrode"], "model": "The clean cell has 250 atoms and an area of 114 Å², with sides of 10.4 and 11.0 Å. It repeats the electrode and the oxide with no vacuum, so it's a shorted capacitor with two interfaces, whose outer planes of metal are 19.9 Å apart. The electrode is 5 atomic planes of bcc W(110). It has r²SCAN's lattice. The oxide has 7 O atoms beyond its formula for each interface. So thin a glass lies partly in layers along the electrodes. The learned potential PET-MAD melted the oxide and cooled it over 19 ps to its bulk's density, with springs that kept the electrode whole and the layers from mixing. r²SCAN took the lowest of 3 such stacks, tried 28 local disturbances on it (none of the last round lowered it by over 0.06 eV), and relaxed its atoms and period. It is one model, and a real interface has many structures. A barrier comes from a straight line through the oxide's inner potentials, extended towards the metal, though in a glass they can bend. ", "method": "Plane-wave PAW DFT, with waves that fade out about a cutoff of 510 eV and end at 561, a shifted 2×2×1 k-mesh and 0.2 eV of Gaussian smearing, extrapolated to none. The meta-GGA r²SCAN relaxed all the atoms. The screened hybrid HSE06, the meta-GGA LAK and the GGA PBEsol are single points on its structures. Each functional's last run had a search for lower electronic states, and a free spin unless a note says otherwise. A hybrid gives the oxide the widest gap of these, and is the least suited to the metal. The learned potential PET-MAD relaxed 37 starts at this site. r²SCAN relaxed 3 of the resulting forms. Before r²SCAN's lowest form was chosen, another learned potential relaxed 64 distortions of the best so far, and r²SCAN relaxed 3 of the new forms that it gave. The lattice is the clean stack's. Every formation energy includes r²SCAN's step to a 4×4×1 mesh, which is +0.05 eV. The oxide's band edges are its bulk's in the same functional, lined up by the potential at its inner atoms. A glass's lie in the tails of its bands. The cell is neutral, so any charge on the defect comes from the electrodes, whose Fermi level sets it. Every value is for this cell's 8.8 × 10¹³ defects per cm², with no correction to a lone defect. Inside the oxide that density favours smaller charges, lowers a positive defect's levels and raises a negative one's. No value has vibrations or temperature.", "known_errors": "Against 10 measured barriers for electrons, in stacks with stoichiometric interfaces, HSE06 was 1.34 eV off on average (42% of their size), mostly too low. That failed our check, as it did no better between like cases than predicting no change. Against 8 measured barriers for electrons, in stacks with oxidised interfaces, HSE06 was 0.80 eV off on average (25% of their size), mostly too low. That failed our check, as it did no better between like cases than predicting no change. A defect's shift of the barrier had the measured sign in 9 of 9 cases in HSE06, as a median over sites, though 7 of those medians were under 0.1 eV. No formation energy or size of a shift was checked. Where this model's barriers differ from a real gate's, a defect inside the oxide can take another charge there, and its energy differs by about its charge times that. In r²SCAN, doubling the cell's area (at one k-point) lowered the formation energies of charged defects inside the oxide by 0.07 to 0.21 eV in HfO₂ (four cases, averaging 3.5% of their mean size) and by 0.4 to 0.5 eV in SiO₂ (three, 23%). It moved two in amorphous Al₂O₃ by −0.1 and +0.7 eV, the second of which had rebuilt the small cell's glass, and two at an interface by up to 0.06 eV. A harder search, from other random starts, agreed within 0.02 eV in 22 of 23 sampled cases, and lowered one O vacancy in a glass by 1.4 eV (23%). Both used only PET-MAD. Further starts from another learned potential lowered 5 of 50 cases by over 0.1 eV, by a median of 0.4 eV (19%) and up to 4.8, and the method says whether this case had those. No search annealed, so a lower form can still be missed, above all in a glass.", "notes": ["In r²SCAN the bonding also changed over 5 Å from the defect (W66–O97, W67–O140 and W69–O124), which is particular to this model, and the bands' shifts include that dipole."], "conventions": "A formation energy exchanges atoms with Si and hcp Hf. A solid element has its r²SCAN structure and no spin, and a hybrid's energy for a metal is a doubtful zero. Edges and peaks count from the Fermi level, and the near atoms' places from the defect, with z rising through the oxide from interface 1 to 2. The barrier runs from the Fermi level to the oxide's conduction edge. The bands' shift fades towards a far electrode because the two are shorted. The barrier's shift follows that of the bands back to the nearer interface, and a positive one raises the electrode's effective work function. A peak is one in the density of Kohn–Sham states on the oxide's atoms near the defect, between −5 and +2.8 eV, and isn't a charge transition level. An orbital of both spins that lay wholly on those atoms would count as two states.", "the_site_in_the_clean_stack_in_r²SCAN": [{"atom": "Hf159", "bonds_angstrom": ["O 2.04", "O 2.11", "O 2.11", "O 2.14", "O 2.16", "O 2.22", "O 2.30"], "bader_charge": 2.72}], "formation_energy_eV": {"HSE06": 3.34, "LAK": 3.26, "r²SCAN": 3.28, "PBEsol": 3.02}, "shift_of_that_barrier_eV": {"HSE06": 0.02, "LAK": 0.03, "r²SCAN": 0.02, "PBEsol": 0.03}, "agreement_of_the_functionals": {"formation_energy": "the same sign in all, with a spread of 0.32 eV, or 10% of its mean size", "shift_of_the_barrier": "within 0.02 eV of zero in some, with a spread of 0.01 eV"}, "relaxed_structure": {"r²SCAN": {"bonds_angstrom": {"Si251": {"O237": 1.72, "O238": 1.72, "O240": 1.74, "O134": 1.74, "O84": 1.82}}, "new_bonds_between_host_atoms_angstrom": {"W66–O97": 2.24, "W67–O140": 2.29, "W74–O110": 2.3, "O104–Hf139": 2.37, "O125–Hf146": 2.21}, "broken_bonds_angstrom": {"W69–O124": 3.06, "W77–O237": 3.19, "W78–O241": 3.0, "W79–O134": 3.32, "O140–Hf223": 3.08}, "largest_move_of_a_host_atom_angstrom": {"within 5 Å": 1.05, "beyond": 0.5}, "near_atoms_angstrom": {"Si251": [0.0, 0.0, 0.0], "O237": [-0.54, 0.81, -1.42], "O238": [-0.82, -1.22, 0.91], "O240": [1.22, 0.62], "O134": [1.13, -0.9, -0.98], "O84": [-1.21, 0.79], "O125": [1.42, -2.27, 1.41], "Hf157": [-2.27, -0.08, 2.09], "Hf143": [-2.08, 2.27, -0.61], "Hf135": [1.46, -0.63, 2.74], "W72": [0.92, 0.52, -3.06], "O239": [-0.65, -2.63, -2.03], "O229": [-0.45, 0.2, 3.39], "Hf223": [2.51, -2.41, -0.35], "Hf146": [-0.55, -3.07, 2.0], "Hf219": [2.27, 2.48, 1.67], "O121": [-0.65, 3.47, -1.57]}}}, "other_minima_without_the_electronic_search": {"r²SCAN": [{"eV_higher": 0.32, "bonded_to": "five O"}, {"eV_higher": 0.56, "bonded_to": "four O"}, {"eV_higher": 0.67, "bonded_to": "three O and one W"}]}, "electrons": {"HSE06": {"oxide_edges_nearest_the_defect_in_the_clean_stack_eV": {"valence": -4.12}, "those_edges_as_the_layer_of_defects_shifts_them_eV": {"valence": -4.22, "conduction": 1.33}, "peaks_that_it_adds_in_that_gap": "none found", "bader_electrons_gained_by_the_electrode": 0.14, "bader_charges": {"Si251": 3.29, "O237": -1.5, "O238": -1.52, "O240": -1.51, "O134": -1.48}, "their_changes_from_the_clean_stack": {"O237": -0.16, "O238": -0.16, "O240": -0.15, "O134": -0.15, "O84": -0.09}, "spin_on_the_near_atoms_muB": 0.0, "shift_of_the_oxide's_bands_eV_by_distance_from_that_interface": {"4 Å": -0.07, "8 Å": -0.01, "10 Å": 0.01, "13 Å": 0.0, "16 Å": -0.01}}, "LAK": {"oxide_edges_nearest_the_defect_in_the_clean_stack_eV": {"valence": -3.48}, "those_edges_as_the_layer_of_defects_shifts_them_eV": {"valence": -3.58, "conduction": 1.01}, "peaks_that_it_adds_in_that_gap": "none found", "bader_electrons_gained_by_the_electrode": 0.15, "bader_charges": {"Si251": 3.33, "O237": -1.51, "O238": -1.53, "O240": -1.52, "O134": -1.49, "O84": -1.45}, "their_changes_from_the_clean_stack": {"O237": -0.16, "O238": -0.17, "O240": -0.16, "O134": -0.15, "O84": -0.1}, "spin_on_the_near_atoms_muB": 0.0, "shift_of_the_oxide's_bands_eV_by_distance_from_that_interface": {"4 Å": -0.07, "8 Å": -0.01, "10 Å": 0.01, "13 Å": 0.0, "16 Å": 0.0}}, "r²SCAN": {"oxide_edges_nearest_the_defect_in_the_clean_stack_eV": {"valence": -3.37}, "those_edges_as_the_layer_of_defects_shifts_them_eV": {"valence": -3.47, "conduction": 0.97}, "peaks_that_it_adds_in_that_gap": "none found", "bader_electrons_gained_by_the_electrode": 0.15, "bader_charges": {"Si251": 3.31, "O237": -1.49, "O238": -1.51, "O240": -1.5, "O134": -1.47, "O84": -1.43}, "their_changes_from_the_clean_stack": {"O237": -0.17, "O238": -0.17, "O240": -0.16, "O134": -0.16, "O84": -0.1}, "spin_on_the_near_atoms_muB": 0.0, "shift_of_the_oxide's_bands_eV_by_distance_from_that_interface": {"4 Å": -0.07, "8 Å": -0.01, "10 Å": 0.01, "13 Å": 0.0, "16 Å": -0.01}}, "PBEsol": {"oxide_edges_nearest_the_defect_in_the_clean_stack_eV": {"valence": -3.04}, "those_edges_as_the_layer_of_defects_shifts_them_eV": {"valence": -3.13, "conduction": 0.76}, "peaks_that_it_adds_in_that_gap": "none found", "bader_electrons_gained_by_the_electrode": 0.15, "bader_charges": {"Si251": 3.2, "O237": -1.43, "O238": -1.46, "O240": -1.45, "O134": -1.41, "O84": -1.38}, "their_changes_from_the_clean_stack": {"O237": -0.17, "O238": -0.17, "O240": -0.17, "O134": -0.16, "O84": -0.11}, "spin_on_the_near_atoms_muB": 0.0, "shift_of_the_oxide's_bands_eV_by_distance_from_that_interface": {"4 Å": -0.06, "8 Å": 0.0, "10 Å": 0.02, "13 Å": 0.0, "16 Å": 0.0}}}, "run_times": ["search of the defect's forms with the learned potential PET-MAD (250 atoms): 431 s on 16 vCPUs (Intel Xeon).", "relaxation with r²SCAN, 7 runs (250 atoms): 175 to 1,363 s each on 16 vCPUs (AMD EPYC, Intel Xeon).", "single point with r²SCAN, 3 runs (250 atoms): 482 to 3,002 s each on 32 vCPUs (AMD EPYC, AMD EPYC 9755).", "relaxations with a learned potential, and not DFT (250 atoms): 16 s on one shared H100.", "single point with r²SCAN (250 atoms): 23 s on one H100.", "relaxation with r²SCAN (250 atoms): 24 s on one H100.", "single point with HSE06, 2 runs (250 atoms): 222 to 245 s each on one H100.", "single point with LAK (250 atoms): 974 s on 32 vCPUs (AMD EPYC).", "single point with LAK (250 atoms): 81 s on one H100.", "single point with PBEsol (250 atoms): 487 s on 32 vCPUs (AMD EPYC).", "single point with PBEsol (250 atoms): 41 s on one H100."]}